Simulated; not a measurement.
{"formula": "C6H6O4", "space_group": "P2_1/m", "property": "relaxed structure and formation energy", "method": {"name": "r²SCAN+rVV10", "program": "dft", "known_error": "On molecular and organic crystals with hydrogen in our tests, none with a Hubbard U, it put 14 formation energies 0.1 eV per atom below their measured enthalpies, and made volumes 5% too small, on average."}, "notes": ["The hull is built from a list of measured and predicted phases of these elements, in the same method. Most of those were relaxed by a learned potential and then loosely by DFT, which in a few left the potential's cell as it was.", "The formation energy leaves out zero-point energy, which matters with so much hydrogen.", "The cohesive energy is relative to free atoms, and not to free molecules.", "An organic compound can lie far above the hull and still keep, since its bonds change only over high barriers.", "The groups are judged by their atoms' distances, and leave out bonds to metals.", "A label such as C1 counts that element's sites, in the structure's order.", "The formation energy is relative to graphite, H₂ molecules and O₂ molecules.", "In a crystal of molecules, the gap in r²SCAN+rVV10 was typically 35 to 45% narrower than by G₀W₀ in our tests."], "structure": {"cell": {"a": 6.326, "b": 5.975, "c": 7.511, "beta": 91.73}, "sites": [["C", "2e", 0.0693, 0.25, 0.1972], ["C", "2e", 0.6952, 0.25, 0.4648], ["C", "2e", 0.7681, 0.25, 0.009], ["C", "2e", 0.835, 0.25, 0.1996], ["C", "4f", 0.2646, 0.5696, 0.6762], ["H", "2e", 0.5394, 0.25, 0.5219], ["H", "2e", 0.815, 0.25, 0.5721], ["H", "4f", 0.1588, 0.0673, 0.6392], ["H", "4f", 0.4088, 0.5055, 0.7406], ["O", "2e", 0.1346, 0.25, 0.023], ["O", "2e", 0.2019, 0.25, 0.3143], ["O", "2e", 0.5982, 0.25, 0.9356], ["O", "2e", 0.9455, 0.25, 0.9046]], "relaxed_in": "r²SCAN+rVV10", "before_relaxation": {"source": "a measured one from the Crystallography Open Database", "space_group": "P2_1/m", "cell": {"a": 6.492, "b": 6.138, "c": 7.61, "beta": 91.91}, "sites": [["C", "2e", 0.0577, 0.25, 0.1984], ["C", "2e", 0.6901, 0.25, 0.4572], ["C", "2e", 0.7659, 0.25, 0.0087], ["C", "2e", 0.829, 0.25, 0.1985], ["C", "4f", 0.2684, 0.5738, 0.6809], ["H", "2e", 0.5498, 0.25, 0.4973], ["H", "2e", 0.7886, 0.25, 0.5559], ["H", "4f", 0.1715, 0.037, 0.6402], ["H", "4f", 0.3926, 0.5081, 0.7315], ["O", "2e", 0.1248, 0.25, 0.0271], ["O", "2e", 0.1845, 0.25, 0.3152], ["O", "2e", 0.6024, 0.25, 0.935], ["O", "2e", 0.9411, 0.25, 0.9072]]}}, "values": {"formation_energy_eV_per_atom": -0.315, "energy_above_hull_meV_per_atom": 415, "cohesive_energy_eV_per_atom": 4.79, "band_gap_eV": 4.33, "gap_is_direct": false, "least_direct_gap_eV": 4.36, "density_g_per_cm3": 1.66, "volume_Å3_per_atom": 8.87, "magnetic_order": "none", "covalent_groups_of_non_metals_per_formula_unit": {"C6H6O4": 1}, "dimensions_of_bonding": 0, "is_polar": false, "nearest_neighbours_Å": {"C–H": 1.09, "C–O": 1.19, "C–C": 1.48}, "neighbours": {"C1 and C3": "2 O (1 at 1.19 to 1.20 and 1 at 1.38 to 1.39 Å) and 1 C at 1.48 Å", "C2 and C5": "2 H at 1.09 Å (109 to 110° apart) and 2 C at 1.54 to 1.57 Å (C–C–C 89 to 90°)", "C4": "4 C (2 at 1.48 and 2 at 1.57 Å)", "H1, H2, H3 and H4": "1 C at 1.09 Å", "O1 and O4": "1 C at 1.38 to 1.39 Å and 1 O at 1.47 Å (C–O–O 108°)", "O2 and O3": "1 C at 1.19 to 1.20 Å"}, "lowest_mixture_of_other_formulas": [{"formula": "H2O", "space_group": "R-3", "share_of_atoms": 0.562, "formation_energy_eV_per_atom": -1.067, "structure_is_from": "the Materials Project"}, {"formula": "C", "share_of_atoms": 0.344}, {"formula": "CO2", "space_group": "Pa-3", "share_of_atoms": 0.094, "formation_energy_eV_per_atom": -1.384, "structure_is_from": "the Materials Project"}], "energy_above_that_mixture_meV_per_atom": 415}, "measured": ["The calculation began from the structure of COD 4103315 (doi:10.1021/ja1066674).", "Measured: volume 9.47 Å³/atom (293 K, diffraction)."], "notes_on_the_results": {"notes": ["DFT reaches this structure both by itself and after a learned potential has taken the relaxation's first steps. No distortion of lower symmetry was looked for, except any that an order of spins or orbitals brings, so the crystal may be unstable against one.", "Its volume ends 6% smaller than in the measured structure from which it began. The calculation leaves out thermal and zero-point expansion.", "The strongest bonds, judged by their lengths, form separate C₆H₆O₄ groups, and the shortest contact between those is H–H at 2.18 Å. Between atoms other than H it is O–O at 3.02 Å.", "Another structure of this formula, a measured one (COD 1515926) in space group P2_1, made of separate C₆H₆O₄ molecules whose atoms are bonded differently, lies 147 meV per atom below the crystal. That structure has a formation energy of −0.462 eV per atom and 9.0 Å³ per atom, and is listed with 32 atoms in its primitive cell. On its own mesh of k-points, that structure's gap is 3.7 eV in r²SCAN+rVV10.", "The relaxed crystal is itself among the listed phases, and the Materials Project or the COD lists a sample in its space group.", "No moments survive from a start with parallel spins.", "The band gap is indirect, from the zone-boundary point k = (0.5, 0, 0) to the zone-boundary point k = (0.5, 0, −0.5). The least direct gap lies at the zone-boundary point k = (0.5, 0, 0). Here k is in the reciprocal axes of the conventional cell."]}, "run_times": {"relaxation_and_ground_state": ["The learned potential PET-MAD, first guess at the structure, which DFT may not use (32 atoms): 14 s on 4 vCPUs (Intel Xeon).", "r²SCAN+rVV10 single point, 2 runs (32 atoms, 36 k-points, spin-polarised): 24 to 26 s each on 16 vCPUs.", "r²SCAN+rVV10 relaxation, 4 runs (32 atoms): from 21 s (24 k-points, 3 steps) to 93 s (36 k-points, 17 steps) on 16 vCPUs, summing to 3.2 min.", "r²SCAN+rVV10 single point with band energies, 3 runs (32 atoms, 36 k-points): from 11 s (bands at 15 k-points) to 16 s (bands at 41 k-points) on 16 vCPUs, summing to 41 s.", "Together these used 76 vCPU-minutes."]}}